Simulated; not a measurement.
{"material": "amorphous SiO₂/largely crystalline HfO₂ with an oxide layer of 50% Y and 50% Zr", "family": "dipole layers between amorphous silica and largely crystalline hafnia", "design": {"dopant": "Y", "codopant": "Zr", "share": 50}, "added_cations_1e14_per_cm2": {"Y": 3.63, "Zr": 3.63}, "method": "Learned potentials made this structure. NEP89 quenched the two films, and PET-MAD relaxed them, and then, with every mass set to 25 u, melted the middle of the stack at 5000 K, held it at 3200 K for 4.5 ps, cooled it to 1400 K in 9 ps and then to 100 K, and relaxed it. r²SCAN at 500 eV (PAW, Γ point, dipole correction) then relaxed it for up to 12 steps, towards 0.12 eV/Å. Atoms tagged 0 stayed where the potentials put them, and those tagged 2 moved as one body. The undoped stacks' and crystalline oxides' values were calculated beforehand in the DFT code, with the same PAW files. A threshold shift is the vacuum step of a blank, which is the same stack with a layer of HfO₂, less this stack's.", "check_against_measurements": "This method missed its check: for six elements, differences between mean shifts were 0.32 V off, where 0.25 was allowed and predicting no change gives 0.44. That supports a large change's direction, and not its size. The other quantities are unchecked. Measured with Y alone, in other stacks: −0.14 V for 0.1 nm of its oxide, and −0.22 V for 0.7 nm (Zheng et al., IEEE Transactions on Electron Devices, 2022). No measured shift was compared for Zr.", "limits": "There is no silicon channel, gate metal or fixed charge, and the layer was put at the interface by hand. The potentials have no explicit long-range electrostatics. PET-MAD's energies favour large dipoles more than r²SCAN's do, so it probably exaggerates differences between layers. The slab's free faces can set its gap. The melt's height is fixed by an assumed volume for each oxide, which the added thickness mostly repeats.", "note": "This is one small glass. Its step scatters from glass to glass by 0.6 to 1.2 V, depending on the layer, so only the mean of many is a prediction. A state's shares are as the DFT code divides it among the atoms, and another division would give other shares.", "zero_of_the_shifts": "The blank only adds HfO₂ to HfO₂, which should shift nothing, yet its vacuum step lies 0.26 ± 0.05 V from that of the stack with no layer, for an unknown cause. So the zero of these shifts is unsure by about that much, and those from the blank were mostly more negative than the measured ones.", "threshold_shift_of_all_cells_V": {"mean": -0.286, "standard_error": 0.068, "cells": 128, "mean_from_the_stack_with_no_layer": -0.021}, "r2SCAN": {"vacuum_step_hafnia_less_silica_eV": -0.94, "slab_gap_eV": 3.959, "highest_filled_state_shares": {"O": 0.95, "Si": 0.0, "Hf": 0.05, "Y": 0.0, "Zr": 0.0}, "lowest_empty_state_shares": {"O": 0.38, "Si": 0.0, "Hf": 0.24, "Y": 0.01, "Zr": 0.38}, "threshold_shift_V": -0.036, "largest_force_left_eV_per_angstrom": 0.07, "dopants": {"Y": {"effective_coordination_number": 5.0, "oxygen_bond_angstrom": 2.289, "share_of_its_oxygens_on_Si": 0.39, "share_of_its_oxygens_on_Hf": 0.56}, "Zr": {"effective_coordination_number": 5.44, "oxygen_bond_angstrom": 2.097, "share_of_its_oxygens_on_Si": 0.21, "share_of_its_oxygens_on_Hf": 0.75}}, "Si_O_Si_bridges": 44, "oxygens_on_one_Si": 8, "O_O_bonds": 0}, "structure_from_the_learned_potentials": {"cell_angstrom": [10.5, 10.5, 29.0], "elements": "O O O O O O Si O Si Si Si O O O O O Si Si Si O O O O O O Si Si Si O O O Si O O O O Si O O O O Si O O O O Si Si O O Si Si O O Si O O O O O Si Si Si Si O O O Si O O O Si O O Hf O O Hf O Hf O O O Hf O Hf O O O O Hf O Hf Hf Hf Hf O O O O O O Hf O O O Hf O Hf O O O O Hf O O Hf Hf O O O Hf O O Hf O Hf O O O Hf Hf O O O Hf Hf O O O O Hf O O Y Y O O O O O O O O Y Zr O Zr O O O Zr Zr O O Y", "tags": "1011100110110100010100100110001000010111100100001000111100111110010101012111221222212211122121112112112221111211222212122112211221112212211122211111111111111111111111", "positions_angstrom": [[7.892, 2.677, 9.619], [5.072, 6.774, 6.329], [9.162, 5.87, 12.627], [7.226, 4.248, 11.787], [2.246, 8.452, 11.139], [7.881, 7.636, 5.992], [1.552, 8.604, 6.334], [5.807, 5.616, 9.52], [4.244, 5.186, 9.642], [4.148, 9.952, 6.167], [7.54, 0.164, 11.495], [3.514, 6.135, 10.773], [2.979, 3.093, 6.236], [2.192, 6.707, 13.162], [3.766, 5.393, 8.059], [9.77, 1.144, 8.424], [4.413, 2.364, 6.468], [5.794, 8.277, 12.054], [8.202, 1.289, 8.828], [4.138, 3.686, 10.266], [1.189, 4.68, 7.818], [5.832, 3.13, 6.16], [10.112, 1.075, 16.782], [2.469, 7.542, 7.199], [9.342, 5.638, 5.271], [0.912, 8.204, 10.242], [0.59, 2.809, 12.062], [9.357, 4.074, 5.718], [6.7, 7.83, 8.184], [0.802, 9.751, 7.198], [1.207, 6.903, 9.323], [0.252, 5.694, 8.679], [4.373, 0.968, 5.62], [9.897, 6.681, 7.679], [2.63, 5.498, 5.736], [7.956, 6.867, 10.326], [3.447, 0.871, 8.621], [9.586, 2.896, 11.512], [0.572, 9.685, 9.673], [0.686, 3.585, 13.461], [0.777, 1.149, 12.367], [7.42, 2.819, 6.44], [1.883, 1.278, 8.438], [3.679, 2.054, 12.592], [0.444, 3.66, 5.63], [4.423, 2.023, 8.056], [1.805, 4.212, 6.361], [0.62, 0.262, 8.437], [5.635, 8.027, 10.475], [3.784, 10.035, 7.76], [9.432, 7.019, 6.138], [6.34, 7.835, 6.606], [4.268, 8.016, 12.637], [9.926, 5.248, 10.01], [6.554, 7.045, 9.581], [10.223, 7.692, 11.218], [8.34, 2.939, 5.032], [7.462, 1.465, 7.373], [1.995, 6.055, 15.704], [3.616, 1.048, 10.237], [3.356, 2.479, 11.066], [9.284, 6.359, 11.085], [3.009, 7.216, 11.87], [3.541, 6.37, 6.784], [8.438, 3.956, 7.116], [7.694, 0.1, 9.848], [2.795, 9.296, 5.462], [7.983, 2.97, 11.217], [5.598, 9.187, 6.042], [6.338, 9.802, 12.155], [0.24, 7.899, 5.595], [10.097, 0.29, 13.112], [7.84, 3.024, 21.95], [0.425, 9.75, 14.036], [2.626, 6.683, 19.814], [7.274, 1.684, 11.938], [7.839, 10.025, 21.951], [4.001, 1.27, 22.448], [7.361, 9.792, 15.47], [1.336, 6.519, 23.543], [7.884, 1.272, 23.908], [10.368, 6.521, 22.149], [10.367, 3.021, 22.151], [4.079, 1.665, 18.23], [2.631, 4.77, 23.919], [1.336, 3.019, 23.543], [9.261, 8.141, 20.349], [5.693, 7.882, 16.268], [9.576, 8.039, 15.533], [7.883, 4.771, 23.906], [6.59, 3.018, 23.537], [2.074, 1.346, 18.617], [9.253, 4.77, 22.435], [9.353, 10.026, 15.715], [1.982, 4.962, 17.352], [5.464, 9.701, 19.831], [0.19, 1.269, 23.963], [6.073, 4.648, 16.954], [6.906, 0.598, 19.572], [5.444, 1.268, 23.968], [4.995, 1.439, 16.328], [1.781, 8.396, 19.159], [1.336, 10.018, 23.543], [0.189, 4.771, 23.965], [2.59, 6.523, 21.961], [6.618, 5.061, 19.737], [8.079, 4.518, 16.505], [6.886, 8.342, 19.46], [0.014, 1.896, 18.525], [10.366, 10.019, 22.152], [1.168, 5.654, 18.966], [9.136, 1.633, 20.162], [5.114, 10.019, 22.156], [6.59, 6.518, 23.536], [2.631, 1.273, 23.92], [5.443, 8.268, 23.968], [4.959, 4.769, 18.684], [9.254, 1.27, 22.436], [3.6, 3.596, 17.418], [2.588, 3.024, 21.96], [7.841, 6.523, 21.95], [8.119, 6.45, 19.833], [3.889, 9.481, 14.894], [2.631, 8.272, 23.917], [4.003, 8.269, 22.446], [2.051, 1.784, 15.128], [7.715, 7.706, 16.478], [5.443, 4.769, 23.968], [7.882, 8.271, 23.905], [3.992, 0.773, 20.186], [8.594, 9.876, 19.539], [5.383, 9.918, 16.084], [0.189, 8.268, 23.965], [5.114, 3.019, 22.156], [4.005, 8.342, 20.378], [6.59, 10.018, 23.538], [9.254, 8.269, 22.435], [4.639, 10.063, 18.003], [8.658, 9.349, 17.61], [0.855, 3.29, 17.278], [5.115, 6.518, 22.154], [4.001, 4.769, 22.447], [2.588, 10.025, 21.961], [9.016, 4.716, 20.33], [5.101, 3.472, 15.405], [2.659, 0.42, 13.677], [8.568, 3.128, 18.023], [9.936, 4.554, 15.59], [0.112, 10.474, 19.331], [7.851, 6.175, 15.192], [9.445, 1.224, 14.304], [8.28, 6.265, 17.783], [3.815, 4.996, 20.331], [5.057, 5.336, 14.19], [0.124, 6.284, 14.351], [7.547, 3.008, 19.799], [3.604, 6.197, 18.04], [2.04, 10.12, 19.872], [1.785, 3.031, 10.999], [7.204, 3.676, 14.828], [6.687, 7.26, 12.874], [0.316, 2.631, 15.314], [7.04, 5.358, 13.468], [5.519, 2.807, 19.078], [8.968, 10.189, 12.141], [3.866, 7.056, 14.867]]}, "structure_after_r2SCAN": {"cell_angstrom": [10.5, 10.5, 29.0], "elements": "O O O O O O Si O Si Si Si O O O O O Si Si Si O O O O O O Si Si Si O O O Si O O O O Si O O O O Si O O O O Si Si O O Si Si O O Si O O O O O Si Si Si Si O O O Si O O O Si O O Hf O O Hf O Hf O O O Hf O Hf O O O O Hf O Hf Hf Hf Hf O O O O O O Hf O O O Hf O Hf O O O O Hf O O Hf Hf O O O Hf O O Hf O Hf O O O Hf Hf O O O Hf Hf O O O O Hf O O Y Y O O O O O O O O Y Zr O Zr O O O Zr Zr O O Y", "tags": "1011100110110100010100100110001000010111100100001000111100111110010101012111221222212211122121112112112221111211222212122112211221112212211122211111111111111111111111", "positions_angstrom": [[7.932, 2.676, 9.604], [5.072, 6.774, 6.329], [9.254, 5.8, 12.578], [7.33, 4.242, 11.686], [2.312, 8.423, 11.107], [7.881, 7.636, 5.992], [1.552, 8.604, 6.334], [5.879, 5.607, 9.459], [4.323, 5.171, 9.605], [4.148, 9.952, 6.167], [7.651, 0.142, 11.488], [3.597, 6.117, 10.723], [2.979, 3.093, 6.236], [2.308, 6.627, 13.101], [3.766, 5.393, 8.059], [9.77, 1.144, 8.424], [4.413, 2.364, 6.468], [5.896, 8.257, 12.054], [8.202, 1.289, 8.828], [4.282, 3.669, 10.219], [1.189, 4.68, 7.818], [5.832, 3.13, 6.16], [10.49, 0.837, 16.614], [2.469, 7.542, 7.199], [9.342, 5.638, 5.271], [0.959, 8.194, 10.23], [0.729, 2.792, 11.983], [9.357, 4.074, 5.718], [6.7, 7.83, 8.184], [0.802, 9.751, 7.198], [1.225, 6.896, 9.3], [0.252, 5.694, 8.679], [4.373, 0.968, 5.62], [9.897, 6.681, 7.679], [2.63, 5.498, 5.736], [8.028, 6.863, 10.295], [3.447, 0.871, 8.621], [9.72, 2.884, 11.436], [0.617, 9.681, 9.673], [0.847, 3.56, 13.383], [0.936, 1.134, 12.238], [7.42, 2.819, 6.44], [1.883, 1.278, 8.438], [3.883, 2.063, 12.545], [0.444, 3.66, 5.63], [4.423, 2.023, 8.056], [1.805, 4.212, 6.361], [0.62, 0.262, 8.437], [5.731, 8.017, 10.477], [3.784, 10.035, 7.76], [9.432, 7.019, 6.138], [6.34, 7.835, 6.606], [4.353, 7.986, 12.581], [9.957, 5.219, 9.999], [6.618, 7.03, 9.57], [10.279, 7.673, 11.207], [8.34, 2.939, 5.032], [7.462, 1.465, 7.373], [2.218, 5.827, 15.605], [3.661, 1.026, 10.228], [3.497, 2.485, 11.038], [9.343, 6.342, 11.068], [3.097, 7.189, 11.824], [3.541, 6.37, 6.784], [8.438, 3.956, 7.116], [7.715, 0.088, 9.836], [2.795, 9.296, 5.462], [8.108, 2.953, 11.192], [5.598, 9.187, 6.042], [6.447, 9.787, 12.166], [0.24, 7.899, 5.595], [10.284, 0.242, 12.985], [8.244, 2.712, 21.747], [0.662, 9.693, 13.854], [3.025, 6.431, 19.634], [7.433, 1.666, 11.945], [8.244, 9.713, 21.748], [4.406, 0.958, 22.245], [7.648, 9.632, 15.326], [1.74, 6.207, 23.34], [8.288, 0.96, 23.705], [10.772, 6.209, 21.946], [10.771, 2.709, 21.948], [4.416, 1.423, 18.039], [3.035, 4.458, 23.716], [1.74, 2.707, 23.34], [9.64, 7.839, 20.142], [5.954, 7.727, 16.088], [9.833, 7.846, 15.345], [8.287, 4.46, 23.703], [6.995, 2.707, 23.334], [2.422, 1.079, 18.436], [9.658, 4.458, 22.232], [9.637, 9.829, 15.555], [2.298, 4.724, 17.233], [5.84, 9.435, 19.628], [0.594, 0.958, 23.76], [6.28, 4.45, 16.734], [7.277, 0.35, 19.438], [5.848, 0.957, 23.766], [5.267, 1.26, 16.117], [2.211, 8.141, 18.91], [1.741, 9.707, 23.34], [0.594, 4.459, 23.762], [2.994, 6.211, 21.758], [6.992, 4.764, 19.54], [8.269, 4.294, 16.334], [7.269, 8.091, 19.229], [0.401, 1.611, 18.365], [10.77, 9.707, 21.949], [1.527, 5.421, 18.853], [9.521, 1.336, 19.954], [5.518, 9.708, 21.953], [6.994, 6.207, 23.334], [3.035, 0.961, 23.717], [5.847, 7.957, 23.765], [5.313, 4.484, 18.513], [9.658, 0.958, 22.233], [3.886, 3.333, 17.271], [2.993, 2.712, 21.757], [8.245, 6.212, 21.747], [8.524, 6.127, 19.638], [4.088, 9.366, 14.776], [3.035, 7.96, 23.714], [4.407, 7.957, 22.243], [2.327, 1.71, 14.938], [7.978, 7.527, 16.352], [5.848, 4.458, 23.765], [8.287, 7.959, 23.702], [4.351, 0.49, 19.991], [8.968, 9.596, 19.372], [5.668, 9.755, 15.868], [0.593, 7.956, 23.762], [5.519, 2.708, 21.953], [4.421, 8.037, 20.178], [6.995, 9.706, 23.335], [9.658, 7.958, 22.232], [5.034, 9.857, 17.808], [9.008, 9.133, 17.432], [1.139, 3.076, 17.16], [5.519, 6.207, 21.951], [4.406, 4.457, 22.244], [2.993, 9.714, 21.758], [9.418, 4.409, 20.114], [5.243, 3.283, 15.18], [2.888, 0.3, 13.524], [8.788, 2.862, 17.794], [10.139, 4.332, 15.513], [0.491, 10.168, 19.132], [8.087, 5.999, 15.072], [9.646, 1.129, 14.209], [8.551, 6.025, 17.595], [4.175, 4.707, 20.144], [5.182, 5.226, 14.081], [0.323, 6.039, 14.249], [7.889, 2.692, 19.595], [3.954, 5.934, 17.858], [2.404, 9.841, 19.685], [1.941, 3.063, 10.954], [7.359, 3.546, 14.609], [6.785, 7.252, 12.886], [0.56, 2.473, 15.216], [7.159, 5.296, 13.394], [5.876, 2.526, 18.863], [9.109, 10.158, 12.051], [4.033, 6.925, 14.82]]}, "run_times": ["melt and quench of 2 cells with the learned potential PET-MAD, 64 runs (166 atoms): 2,063 to 6,118 s each on 4 vCPUs (AMD EPYC, Intel Xeon).", "r²SCAN relaxation, 128 runs (166 atoms): 125 to 1,102 s each on 16 vCPUs (AMD EPYC, Intel Xeon).", "HSE06 single point, 4 runs (166 atoms): 423 to 1,475 s each on 16 vCPUs (AMD EPYC, Intel Xeon)."]}